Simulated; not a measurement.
{"formula": "SrI2·2H2O", "space_group": "C2/c", "property": "spin–orbit splittings at the band edges", "method": {"name": "r²SCAN with spin–orbit coupling", "program": "dft", "known_error": "In our tests on 11 semiconductors with no atom heavier than tellurium, r²SCAN's split-off energies were typically 5% under the measured ones (in Carrier and Wei, arXiv:cond-mat/0403409), while its gaps are usually too narrow, and its spin splittings have had only one test against measurement (Sakano et al., arXiv:1205.3005)."}, "notes": ["The bands, and so the gap, were made self-consistent with spin–orbit coupling, with no atom moved.", "The crystal has an inversion, which with time reversal keeps every level twofold, so no band's spins are split.", "Coordinates of k are in the reciprocal axes of the conventional cell.", "The remaining notes are on the crystal's structure and ground state.", "The gap in r²SCAN is typically 20 to 30% too narrow, by our tests.", "With spin–orbit coupling a gap in r²SCAN is usually too narrow, so it needn't be nearer the real one than the gap without."], "structure": {"cell": {"a": 10.782, "b": 7.404, "c": 8.304, "beta": 109.59}, "sites": [["Sr", "4e", 0, 0.0946, 0.25], ["O", "8f", 0.0092, 0.2026, 0.9461], ["H", "8f", 0.0662, 0.2793, 0.6133], ["H", "8f", 0.0851, 0.2798, 0.9557], ["I", "8f", 0.2054, 0.4738, 0.338]], "relaxed_in": "r²SCAN", "starting_structure": "a guess, made by putting other elements into another crystal's structure, and relaxing or resizing it with learned potentials"}, "values": {"r²SCAN_gap_without_the_coupling_eV": 4.02, "r²SCAN_gap_with_the_coupling_eV": 3.84, "valence_top_at": "zone-boundary point k = (1, 0, 0)", "conduction_bottom_at": "Γ", "valence_spin_splitting_meV": 0, "valence_spin_splitting_coefficient_α_eV_Å": 0, "conduction_spin_splitting_meV": 0, "conduction_spin_splitting_coefficient_α_eV_Å": 0}, "ground_state": {"method": "r²SCAN", "program": "dft", "energy_above_hull_meV_per_atom": 3, "magnetic_order": "none"}, "notes_on_the_results": {"notes": ["Without the coupling, neither edge is a threefold level that lies clear of the other bands, so no split-off energy is given."]}, "run_times": {"this_property": ["r²SCAN+SOC single point with band energies (18 atoms, 30 k-points, with a search for the band edges over many further k-points): 33 s on 16 vCPUs (Intel Xeon)."]}}